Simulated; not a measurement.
{"material": "GaSe on CdPSe₃", "family": "stacked monolayers of unlike semiconductors", "design": {"first": "CdPSe3", "second": "GaSe"}, "what": "The band offsets of one monolayer on another. The barrier for an electron is the second sheet's conduction edge less the first's, and for a hole the first's valence edge less the second's. Where a sheet's two faces are of different elements, the one named last faces the other sheet. A polar sheet's free structure may be given either way up. No sheet's stability was tested. Structures are Cartesian, in Å.", "method": "Each free sheet is relaxed in r²SCAN+rVV10 within its structure type, after a rough relaxation in PBEsol. Its band edges against the vacuum are HSE06's, with r²SCAN's shift by spin–orbit coupling. A slightly strained common cell, relaxed in r²SCAN+rVV10, adds the dipole that joining makes. It stands for a twisted or incommensurate stack, on which the spacing and binding depend. The sheets' mixing of states and screening of each other are left out, as are excitons, and an alloy is one ordered cell. All is in VASP, without spin polarisation.", "check_against_measurements": {"summary": "No barrier for electrons was scored against a measurement in this family. Five between dichalcogenides of Mo, W or Pt were missed by 0.07 eV on average (Baranowski 2017, Li 2021, Catanzaro 2023, Zhao 2024, Zhang 2025). The one that was found for another sheet, from MoS₂ into BN, is converted from two measurements for holes that disagree (Xing 2020, Huberich 2026), and the calculation is 1.3 eV under their mean. The barrier for holes failed its check, mostly through doubtful measurements that it missed by up to 2.8 eV, as from WSe₂ into SnS₂ (Zribi 2019). It was 0.4 to 0.5 eV too small into BN from three dichalcogenides (Ulstrup 2019, Sushko 2020, Magorrian 2022), and 0.4 too large from MoSe₂ into PbI₂ (Xiao 2020). From WS₂ into GaS it is 0.97 eV, against 0.58 for stoichiometric GaS and 0.92 for a sulphur-poor film (Lu 2021). The least change below is a guess from those misses. No binding energy was checked.", "properties": {"barrier for electrons": {"bar": "unchecked", "least_change_taken_as_resolved": "0.6 eV"}}, "failed": {"barrier for holes": "an error in a change of 1.12 eV, against a bar of 0.35 and 1.07 for predicting no change, mostly through three doubtful measurements among nine"}}, "caution": "Some of these results are doubtful; see the notes after them.", "first": {"name": "CdPSe3", "formula": "CdPSe3", "structure_type": "a honeycomb of cations around pairs of P, like FePS₃", "edges_against_the_facing_vacuum_eV": {"r2SCAN": {"valence": -5.884, "conduction": -4.01}, "HSE06": {"valence": -6.225, "conduction": -3.851}, "HSE06_with_spin_orbit_shift": {"valence": -6.217, "conduction": -3.848}}, "edges_in_this_cell's_zone": ["K", "Γ"], "gap_eV": 2.368, "least_direct_gap_eV": 2.608, "vacuum_rise_from_far_to_facing_side_eV": 0.0, "before_relaxing": {"symbols": ["Cd", "Cd", "Se", "Se", "Se", "Se", "Se", "Se", "P", "P"], "cell": [[6.65399, 0.0, 0.0], [-3.326995, 5.762524, 0.0], [0.0, 0.0, 17.541777]], "positions": [[0.0, 0.0, 8.876897], [3.326995, 1.920841, 8.66488], [-1.003358, 1.968342, 7.0], [1.120682, 2.036079, 10.541777], [-1.120682, 5.647286, 7.0], [-2.124039, 3.773946, 10.541777], [1.003358, 5.715023, 10.541777], [2.124039, 3.90942, 7.0], [0.0, 3.841683, 7.637101], [0.0, 3.841683, 9.904676]]}, "relaxed": {"symbols": ["Cd", "Cd", "Se", "Se", "Se", "Se", "Se", "Se", "P", "P"], "cell": [[6.523914, 1e-06, 0.0], [-3.261958, 5.649875, 0.0], [0.0, 0.0, 17.546954]], "positions": [[0.0, 0.0, 8.832811], [3.261957, 1.883292, 8.714143], [-1.013118, 1.935481, 7.0], [1.079222, 1.973647, 10.546954], [-1.079223, 5.559521, 7.0], [-2.09234, 3.728418, 10.546954], [1.013117, 5.597686, 10.546954], [2.09234, 3.804749, 7.0], [-0.0, 3.766584, 7.644017], [-0.0, 3.766584, 9.902937]]}}, "second": {"name": "GaSe", "formula": "GaSe", "structure_type": "like GaSe, with pairs of bonded cations", "edges_against_the_facing_vacuum_eV": {"r2SCAN": {"valence": -6.069, "conduction": -3.491}, "HSE06": {"valence": -6.356, "conduction": -3.353}, "HSE06_with_spin_orbit_shift": {"valence": -6.333, "conduction": -3.35}}, "edges_in_this_cell's_zone": ["0.28 Å⁻¹ from Γ", "Γ"], "gap_eV": 2.983, "least_direct_gap_eV": 3.05, "vacuum_rise_from_far_to_facing_side_eV": 0.0, "before_relaxing": {"symbols": ["Se", "Ga", "Ga", "Se"], "cell": [[3.7268, 0.0, 0.0], [-1.8634, 3.227503, 0.0], [0.0, 0.0, 18.655148]], "positions": [[0.0, 2.151669, 7.0], [0.0, 0.0, 8.107574], [0.0, 0.0, 10.547574], [0.0, 2.151669, 11.655148]]}, "relaxed": {"symbols": ["Se", "Ga", "Ga", "Se"], "cell": [[3.751026, 0.0, 0.0], [-1.875513, 3.248484, 0.0], [0.0, 0.0, 18.760122]], "positions": [[-0.0, 2.165656, 7.0], [-0.0, 0.0, 8.164081], [-0.0, 0.0, 10.596041], [-0.0, 2.165656, 11.760122]]}}, "alignment": "type I, with both carriers lowest in CdPSe₃", "barriers_from_first_into_second_eV": {"electron": 0.498, "hole": 0.116}, "stack": {"principal_strains": [[0.0184, 0.0184], [-0.0175, -0.0175]], "spacing_A": 3.582, "rigid_binding_meV_per_A2": 12.15, "rise_of_second_sheet_by_the_dipole_eV": -0.0, "before_relaxing": {"symbols": ["Cd", "Cd", "Se", "Se", "Se", "Se", "Se", "Se", "P", "P", "Cd", "Cd", "Se", "Se", "Se", "Se", "Se", "Se", "P", "P", "Cd", "Cd", "Se", "Se", "Se", "Se", "Se", "Se", "P", "P", "Cd", "Cd", "Se", "Se", "Se", "Se", "Se", "Se", "P", "P", "Se", "Ga", "Ga", "Se", "Se", "Ga", "Ga", "Se", "Se", "Ga", "Ga", "Se", "Se", "Ga", "Ga", "Se", "Se", "Ga", "Ga", "Se", "Se", "Ga", "Ga", "Se", "Se", "Ga", "Ga", "Se", "Se", "Ga", "Ga", "Se", "Se", "Ga", "Ga", "Se", "Se", "Ga", "Ga", "Se", "Se", "Ga", "Ga", "Se", "Se", "Ga", "Ga", "Se", "Se", "Ga", "Ga", "Se"], "cell": [[13.28831, 0.0, 0.0], [-6.644155, 11.508015, 0.0], [0.0, 0.0, 25.583076]], "positions": [[0.0, 0.0, 8.832811], [3.322078, 1.918002, 8.714143], [-1.03179, 1.971154, 7.0], [1.099113, 2.010023, 10.546954], [-1.099113, 5.661988, 7.0], [-2.130903, 3.797136, 10.546954], [1.031791, 5.700856, 10.546954], [2.130904, 3.874873, 7.0], [1e-06, 3.836005, 7.644017], [1e-06, 3.836005, 9.902937], [-3.322077, 5.754007, 8.832811], [0.0, 7.672009, 8.714143], [-4.353868, 7.725161, 7.0], [-2.222964, 7.76403, 10.546954], [-4.42119, 11.415995, 7.0], [-5.45298, 9.551143, 10.546954], [-2.290287, 11.454863, 10.546954], [-1.191173, 9.628881, 7.0], [-3.322077, 9.590012, 7.644017], [-3.322077, 9.590012, 9.902937], [6.644155, 0.0, 8.832811], [9.966233, 1.918002, 8.714143], [5.612365, 1.971154, 7.0], [7.743268, 2.010023, 10.546954], [5.545042, 5.661988, 7.0], [4.513252, 3.797136, 10.546954], [7.675946, 5.700856, 10.546954], [8.775059, 3.874873, 7.0], [6.644156, 3.836005, 7.644017], [6.644156, 3.836005, 9.902937], [3.322078, 5.754007, 8.832811], [6.644155, 7.672009, 8.714143], [2.290287, 7.725161, 7.0], [4.421191, 7.76403, 10.546954], [2.222965, 11.415995, 7.0], [1.191175, 9.551143, 10.546954], [4.353868, 11.454863, 10.546954], [5.452982, 9.628881, 7.0], [3.322078, 9.590012, 7.644017], [3.322078, 9.590012, 9.902937], [7.465244, 6.071546, 18.583076], [7.976333, 8.137087, 17.418995], [7.976333, 8.137087, 14.987035], [7.465244, 6.071546, 13.822954], [8.487422, 2.530618, 18.583076], [8.99851, 4.596159, 17.418995], [8.99851, 4.596159, 14.987035], [8.487422, 2.530618, 13.822954], [2.865444, 10.497705, 18.583076], [10.020688, 1.055232, 17.418995], [10.020688, 1.055232, 14.987035], [2.865444, 10.497705, 13.822954], [3.887622, 6.956778, 18.583076], [4.398711, 9.022319, 17.418995], [4.398711, 9.022319, 14.987035], [3.887622, 6.956778, 13.822954], [4.9098, 3.41585, 18.583076], [5.420888, 5.481391, 17.418995], [5.420888, 5.481391, 14.987035], [4.9098, 3.41585, 13.822954], [-0.712178, 11.382937, 18.583076], [6.443066, 1.940464, 17.418995], [6.443066, 1.940464, 14.987035], [-0.712178, 11.382937, 13.822954], [0.31, 7.84201, 18.583076], [0.821089, 9.907551, 17.418995], [0.821089, 9.907551, 14.987035], [0.31, 7.84201, 13.822954], [1.332178, 4.301082, 18.583076], [1.843267, 6.366623, 17.418995], [1.843267, 6.366623, 14.987035], [1.332178, 4.301082, 13.822954], [2.354355, 0.760155, 18.583076], [2.865444, 2.825696, 17.418995], [2.865444, 2.825696, 14.987035], [2.354355, 0.760155, 13.822954], [-3.267622, 8.727242, 18.583076], [-2.756533, 10.792783, 17.418995], [-2.756533, 10.792783, 14.987035], [-3.267622, 8.727242, 13.822954], [-2.245444, 5.186314, 18.583076], [-1.734355, 7.251855, 17.418995], [-1.734355, 7.251855, 14.987035], [-2.245444, 5.186314, 13.822954], [12.065043, 1.645386, 18.583076], [-0.712178, 3.710928, 17.418995], [-0.712178, 3.710928, 14.987035], [12.065043, 1.645386, 13.822954], [6.443066, 9.612474, 18.583076], [0.31, 0.17, 17.418995], [0.31, 0.17, 14.987035], [6.443066, 9.612474, 13.822954]]}, "relaxed": {"symbols": ["Cd", "Cd", "Se", "Se", "Se", "Se", "Se", "Se", "P", "P", "Cd", "Cd", "Se", "Se", "Se", "Se", "Se", "Se", "P", "P", "Cd", "Cd", "Se", "Se", "Se", "Se", "Se", "Se", "P", "P", "Cd", "Cd", "Se", "Se", "Se", "Se", "Se", "Se", "P", "P", "Se", "Ga", "Ga", "Se", "Se", "Ga", "Ga", "Se", "Se", "Ga", "Ga", "Se", "Se", "Ga", "Ga", "Se", "Se", "Ga", "Ga", "Se", "Se", "Ga", "Ga", "Se", "Se", "Ga", "Ga", "Se", "Se", "Ga", "Ga", "Se", "Se", "Ga", "Ga", "Se", "Se", "Ga", "Ga", "Se", "Se", "Ga", "Ga", "Se", "Se", "Ga", "Ga", "Se", "Se", "Ga", "Ga", "Se"], "cell": [[13.28831, 0.0, 0.0], [-6.644155, 11.508015, 0.0], [0.0, 0.0, 25.90117]], "positions": [[-0.000758, 3.9e-05, 8.814168], [3.321601, 1.916496, 8.696588], [-1.019782, 1.994202, 7.00481], [1.085731, 2.03085, 10.520152], [-1.084621, 5.64007, 7.00364], [-2.10787, 3.794341, 10.506762], [1.018631, 5.685692, 10.506763], [2.104458, 3.87163, 7.004457], [-1.6e-05, 3.836393, 7.631114], [0.000836, 3.835348, 9.882501], [-3.320652, 5.753687, 8.809448], [-0.00075, 7.671811, 8.69782], [-4.344184, 7.749407, 7.004552], [-2.232114, 7.778, 10.505887], [-4.406672, 11.394487, 7.006543], [-5.42442, 9.553312, 10.518828], [-2.30046, 11.429877, 10.512044], [-1.216078, 9.626915, 7.003853], [-3.32079, 9.589073, 7.63129], [-3.320747, 9.58784, 9.881672], [6.643068, -0.000508, 8.811353], [9.968454, 1.917686, 8.696475], [5.621058, 1.993346, 7.0], [7.716226, 2.022455, 10.498957], [5.561567, 5.642187, 7.000829], [4.530362, 3.80823, 10.48665], [7.670359, 5.671371, 10.49323], [8.750082, 3.870305, 7.002791], [6.643123, 3.834723, 7.623588], [6.641619, 3.833583, 9.870248], [3.321838, 5.754908, 8.808395], [6.64296, 7.674154, 8.695581], [2.301259, 7.74956, 7.005749], [4.411435, 7.790156, 10.502039], [2.238027, 11.396432, 7.003901], [1.215571, 9.555209, 10.514152], [4.348996, 11.435821, 10.515182], [5.427201, 9.627485, 7.00395], [3.321887, 9.592217, 7.630785], [3.322562, 9.595315, 9.881113], [7.466304, 6.070735, 18.90117], [7.97645, 8.134988, 17.709505], [7.975936, 8.13845, 15.285776], [7.464577, 6.073866, 14.107033], [8.488307, 2.531175, 18.900809], [9.001256, 4.596298, 17.710686], [9.005199, 4.598355, 15.288722], [8.492867, 2.536512, 14.097373], [2.865203, 10.499645, 18.900356], [10.020793, 1.056828, 17.708256], [10.024672, 1.056741, 15.2822], [2.864912, 10.499533, 14.084699], [3.886951, 6.957621, 18.901068], [4.396647, 9.023117, 17.707582], [4.396766, 9.023604, 15.280464], [3.884997, 6.949876, 14.094732], [4.906794, 3.416416, 18.899777], [5.421429, 5.483001, 17.711461], [5.418235, 5.482185, 15.29126], [4.911606, 3.413263, 14.105885], [-0.712348, 11.383937, 18.898328], [6.442624, 1.944468, 17.710758], [6.445331, 1.94295, 15.286871], [-0.706972, 11.3861, 14.084289], [0.313268, 7.844184, 18.900553], [0.822725, 9.911321, 17.706667], [0.823997, 9.911291, 15.278416], [0.312565, 7.843004, 14.080504], [1.330775, 4.299186, 18.899782], [1.843402, 6.364578, 17.708087], [1.841201, 6.36356, 15.281451], [1.332996, 4.295318, 14.087423], [2.351994, 0.758139, 18.899298], [2.861187, 2.822152, 17.708444], [2.857292, 2.818247, 15.284042], [2.352359, 0.757467, 14.079585], [-3.266454, 8.725633, 18.898254], [-2.757738, 10.791253, 17.706999], [-2.757877, 10.792573, 15.276144], [-3.270287, 8.727461, 14.088998], [-2.243471, 5.186958, 18.900263], [-1.727954, 7.252308, 17.708244], [-1.726595, 7.253077, 15.28039], [-2.245298, 5.193215, 14.086252], [12.064722, 1.645815, 18.899693], [-0.713246, 3.710665, 17.70723], [-0.713575, 3.709138, 15.278463], [12.063814, 1.646033, 14.078406], [6.441753, 9.610879, 18.900391], [0.307002, 0.167216, 17.707025], [0.305754, 0.16743, 15.276617], [6.437755, 9.608811, 14.083975]]}}, "notes_on_the_results": {"warnings": ["One barrier is too near zero for this method to settle the type of alignment."]}, "run_times": ["r²SCAN+rVV10 relaxation of a free sheet in VASP, on 5×5 k-points (10 atoms): 875 s on 16 vCPUs (AMD EPYC).", "r²SCAN and HSE06 bands of a free sheet in VASP, on 6×6 k-points (10 atoms): 151 s on 60 vCPUs (AMD EPYC).", "r²SCAN bands of a free sheet with spin–orbit coupling in VASP, on 6×6 k-points (10 atoms): 87 s on 60 vCPUs (AMD EPYC).", "r²SCAN+rVV10 relaxation of a free sheet in VASP, on 9×9 k-points (4 atoms): 320 s on 16 vCPUs (AMD EPYC).", "r²SCAN and HSE06 bands of a free sheet in VASP, on 12×12 k-points (4 atoms): 232 s on 16 vCPUs (AMD EPYC).", "r²SCAN bands of a free sheet with spin–orbit coupling in VASP, on 24×24 k-points (4 atoms): 278 s on 16 vCPUs (AMD EPYC).", "r²SCAN+rVV10 search for the stack's spacing in VASP, on 2×2 k-points (92 atoms): 7,222 s on 60 vCPUs (AMD EPYC).", "r²SCAN+rVV10 relaxation of the stack in VASP, on 2×2 k-points (92 atoms): 5,882 s on 60 vCPUs (Intel Xeon).", "r²SCAN+rVV10 energy and dipole of the stack in VASP, on 2×2 k-points (92 atoms): 985 s on 60 vCPUs (AMD EPYC).", "r²SCAN+rVV10 energy and dipole of the stack's lower sheet in VASP, on 2×2 k-points (40 atoms): 398 s on 60 vCPUs (AMD EPYC).", "r²SCAN+rVV10 energy and dipole of the stack's upper sheet in VASP, on 2×2 k-points (52 atoms): 1,747 s on 60 vCPUs (Intel Xeon)."]}